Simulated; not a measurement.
{"fragment": "CH3CH2CH3", "formula": "C3H8", "face": "TaSi₂(10-12)", "about": "Part of a network of reactions for the thermal atomic layer deposition of TaSi2 on itself. The slab was cut from the crystal at rev-vdW-DF2's lattice (a = 4.800, c = 6.586 Å), and is 7.6 Å thick, with its lowest 52% of atoms held and Si outermost. In rev-vdW-DF2 it had the lowest surface energy of 24 endings of 6 low-index faces that aren't polar, each in its smallest cell, at chemical potentials midway between those of the film's equilibria with its two neighbouring solids. In rev-vdW-DF2's tests of this slab with Cl, CO and an adatom, a finer k-mesh than the energies' moved an energy of adsorption by up to 0.009 eV (0.6%), a wider cell (where the site was the same) by 0.01 eV (0.7%), and more held layers by 0.06 eV (3.8%), where the percentages are of those energies' mean size.", "method": "Plane-wave PAW DFT. rev-vdW-DF2 made the structures and vibrations, from starts that learned potentials proposed, and r²SCAN+rVV10, optB88-vdW and RPBE are single points on those structures. optB88-vdW is close kin to rev-vdW-DF2, so their agreement shows little, and RPBE has no dispersion, so it binds large fragments too weakly. A star marks what is adsorbed. Each fragment is alone in its cell on a clean face, where a film that grows is crowded and rough. Energies are electronic, with no zero-point energy unless they say so. The slab is Ta27Si60, with its lowest 45 atoms held, in a cell of 1.53 nm² by 25 Å, with a dipole correction. Its k-mesh is 2×2 shifted for structures and 3×3 shifted for energies, which are extrapolated from a Gaussian smearing of 0.2 eV. Each energy had a search for lower electronic states. rev-vdW-DF2's also tested for a magnet, and the other methods have spin only where it found one. Free molecules and solids were relaxed in rev-vdW-DF2 too, in cells and meshes of their own, and each method has one cutoff for them and the slab. Atoms count as bonded within 1.22 times the sum of their covalent radii plus 0.1 Å, and hollows of different stacking aren't told apart. Wavenumbers are with the slab held still, so by the reduced mass the stretch of a bond to one of its atoms is too low, by up to about half where that atom is much the lighter.", "search": "The learned potential PET-MAD relaxed 112 starts, which were made by docking it at random sites. It then tried 64 changes to the lowest. Another learned potential relaxed 144 more starts. DFT relaxed 5 of the proposed structures.", "known_errors": ["Against 9 binding energies of H, O and small molecules on Ru, Rh and Ir, derived from measurements, the mean absolute error was 0.33 eV (29% of the mean size) in rev-vdW-DF2, 0.49 (43%) in r²SCAN+rVV10, 0.33 (29%) in optB88-vdW and 0.29 (25%) in RPBE. In rev-vdW-DF2, all of them were too strong. RPBE's error is mostly that of NH₃ and two alkanes, which it binds too weakly or not at all. In rev-vdW-DF2, 7 differences between them of over 0.2 eV (0.61 on average) were 25% off, and 100% had the right sign. So rev-vdW-DF2 missed our pass mark (0.2 eV and 25%, with differences under 50% off and 85% right in sign). Trends between faces are barely tested. No measured case had a halogen, a precursor or a large ligand, or was on Mo or a compound.", "A random 75 early fragments were searched again, about three times as hard and from another seed. In rev-vdW-DF2 that found a state over 0.1 eV lower (3% of a mean formation energy) in 6 of them, by at most 0.8 eV. The larger ones among them had had about 50 to 65 starts on PET-MAD, where later ones have 112."], "adsorption_energy_eV": {"reaction": "CH3CH2CH3(g) → CH3CH2CH3*", "rev-vdW-DF2": -0.32, "r²SCAN+rVV10": -0.33, "optB88-vdW": -0.4, "RPBE": 0.15, "range": "0.55 eV, 183% of their mean size (0.08 eV without RPBE)", "signs": "differ, but only by RPBE's"}, "formation_energy_eV": {"reaction": "3 CH4(g) → CH3CH2CH3* + 2 H2(g)", "rev-vdW-DF2": 1.01, "r²SCAN+rVV10": 1.18, "optB88-vdW": 0.94, "RPBE": 1.76, "range": "0.82 eV, 67% of their mean size (0.24 eV without RPBE)", "signs": "agree"}, "desorption": {"about": "Whole, by detailed balance with an ideal gas, assuming that every collision sticks with no barrier, on 15 sites a nm². It may react sooner. The adsorbate's atoms vibrate harmonically on a rigid slab, with imaginary modes and those under 50 cm⁻¹ raised to that, which understates the entropy of what is loosely bound.", "°C": [200, 300, 400], "rev-vdW-DF2_zero_point_change_on_adsorbing_eV": 0.01, "free_energy_of_adsorption_at_10_Pa_eV": {"rev-vdW-DF2": [0.73, 0.93, 1.14], "r²SCAN+rVV10": [0.73, 0.93, 1.13], "optB88-vdW": [0.65, 0.86, 1.06]}, "log10_rate_constant_per_s": {"rev-vdW-DF2": [11.8, 12.3, 12.5], "r²SCAN+rVV10": [11.8, 12.2, 12.5], "optB88-vdW": [11.0, 11.6, 11.9], "range": [0.8, 0.7, 0.6]}, "unbound_at_this_structure_or_too_weakly_bound_for_a_rate_in": ["RPBE"]}, "in_rev-vdW-DF2": {"bonded": "no bond to the slab", "bonds_to_the_slab_Å": "none, and the nearest contact is 3.04 Å", "own_bonds_Å": {"C1–C5": 1.53, "C5–C8": 1.53}, "bader_charge_e": -0.04, "bader_charges_e": {"C1": 0.02, "C5": 0.06, "C8": 0.02}, "work_function_eV": {"clean": 4.94, "with_it": 4.88}, "largest_move_of_a_slab_atom_Å": 0.01, "wavenumbers_cm-1": "4i 24 43 52 69 81 228 277 361 721 859 878 901 1041 1140 1166 1267 1315 1348 1366 1426 1429 1438 1447 1453 2895 2913 2921 2938 2973 2984 2992 2997", "structure_Å": "C1 0.00 0.00 3.10; H2 0.45 0.12 4.10; H3 0.80 0.12 2.36; H4 -0.37 -1.03 3.03; C5 -1.11 1.02 2.88; H6 -1.56 0.85 1.88; H7 -1.92 0.86 3.61; C8 -0.62 2.46 2.96; H9 -0.20 2.68 3.96; H10 -1.42 3.19 2.77; H11 0.18 2.64 2.23"}, "run_times": ["a search for a fragment's poses with the learned potential PET-MAD (98 atoms): 663 s on 16 vCPUs (Intel Xeon).", "relaxations with a learned potential, and not DFT (98 atoms): 19 s on one shared H100.", "rev-vdW-DF2 relaxation of a slab, 6 runs (87 to 98 atoms): 36 to 1,456 s each on 16 vCPUs (AMD EPYC, Intel Xeon).", "rev-vdW-DF2 single point on a slab, with a search for lower electronic states, 3 runs (87 to 98 atoms): 24 to 440 s each on 16 vCPUs (AMD EPYC, Intel Xeon).", "r²SCAN+rVV10 single point on a slab, with a search for lower electronic states, 2 runs (87 to 98 atoms): 135 to 566 s each on 16 vCPUs (AMD EPYC, Intel Xeon).", "optB88-vdW single point on a slab, with a search for lower electronic states, 2 runs (87 to 98 atoms): 43 to 82 s each on 16 vCPUs (AMD EPYC).", "RPBE single point on a slab, with a search for lower electronic states, 2 runs (87 to 98 atoms): 48 to 95 s each on 16 vCPUs (AMD EPYC, Intel Xeon).", "rev-vdW-DF2 force constants of an adsorbate by finite differences in the DFT code, 2 runs (98 atoms): 644 to 1,379 s each on 16 vCPUs (AMD EPYC, Intel Xeon)."]}